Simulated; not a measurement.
{"formula": "Tl5I5Br", "space_group": "C2/m", "property": "electric field gradients and quadrupole couplings", "method": {"name": "r²SCAN+rVV10", "program": "dft", "known_error": "In our tests on 74 crystals, 83 quadrupole couplings of various elements lay typically 10% from the measured ones, and within 25% four times in five, though small ones can be far off."}, "notes": ["The gradients are for atoms at rest. Vzz is the tensor's principal value of largest size. A coupling is the size of eQVzz/h, for the isotope's tabulated quadrupole moment Q (Stone, IAEA, INDC(NDS)-0833, 2021). A site's number counts its element's sites in the structure's order.", "Spin–orbit coupling is left out, which can move the gradients at and beside Tl and I. In our tests it moved some heavy elements' by next to nothing, and Bi's in Bi₂Se₃ by over half.", "We haven't compared a gradient at Tl1, Tl2 and Tl3 with measurement, so the known error doesn't cover it."], "caution": "Some of these results are doubtful; see the notes after them.", "values": {"sites": {"Tl1": {"Vzz_1e21_V_per_m2": 6.25, "asymmetry": 0.27}, "Tl2": {"Vzz_1e21_V_per_m2": 6.37, "asymmetry": 0.08}, "Tl3": {"Vzz_1e21_V_per_m2": 6.09, "asymmetry": 0.29}, "I1": {"Vzz_1e21_V_per_m2": -32.8, "asymmetry": 0.25, "isotope": "127I", "quadrupole_coupling_size_MHz": 546, "highest_NQR_line_MHz": 162}, "I2": {"Vzz_1e21_V_per_m2": -15.1, "asymmetry": 0.92, "isotope": "127I", "quadrupole_coupling_size_MHz": 251, "highest_NQR_line_MHz": 67.3}, "I3": {"Vzz_1e21_V_per_m2": -13.8, "asymmetry": 0.95, "isotope": "127I", "quadrupole_coupling_size_MHz": 230, "highest_NQR_line_MHz": 61.2}, "Br": {"Vzz_1e21_V_per_m2": -1.41, "asymmetry": 0.8, "Vzz_axis": "along b (towards a neighbouring Tl)", "isotope": "79Br", "quadrupole_coupling_size_MHz": 10.5, "highest_NQR_line_MHz": 5.8}}}, "structure": {"cell": {"a": 15.115, "b": 6.637, "c": 9.468, "beta": 108.22}, "sites": [["Tl", "2a", 0, 0, 0], ["Tl", "4i", 0.3423, 0, 0.671], ["Tl", "4i", 0.34, 0, 0.1712], ["I", "2d", 0, 0.5, 0.5], ["I", "4i", 0.1686, 0, 0.83], ["I", "4i", 0.17, 0, 0.3389], ["Br", "2b", 0, 0.5, 0]], "relaxed_in": "r²SCAN+rVV10", "starting_structure": "a calculated one from the Alexandria database"}, "ground_state": {"method": "r²SCAN+rVV10", "program": "dft", "energy_above_hull_meV_per_atom": 67, "magnetic_order": "none"}, "notes_on_the_results": {"notes": ["At Br, a coarser mesh of k-points changes the gradient by 12%.", "By Löwdin's projections, Br's p orbital along the axis of Vzz holds 1.79 electrons, and the two across it 1.77 each on average. These counts move charge from anions to cations, so they compare only between sites with like neighbours, and to about 0.03 electron. In our tests an imbalance of under 0.2 electron followed the gradient poorly.", "At Tl1, Tl2, Tl3, I1, I2 and I3, a coarser mesh of k-points may change the gradient by up to a quarter, or by 0.04 × 10²¹ V/m² where it is small.", "Where the asymmetry is near 1, Vzz's sign and axis say little.", "The remaining notes are on the crystal's structure and ground state.", "The ground state's Fermi level lies about 0.5 eV below a gap of about 2.0 eV, with 1 hole between them for every 11 atoms."]}, "run_times": {"this_property": ["r²SCAN+rVV10 single point with electric field gradients, 2 runs (11 atoms): 11 s (240 k-points) and 53 s (450 k-points) on 16 vCPUs.", "r²SCAN+rVV10 single point (11 atoms, 240 k-points): 43 s on 16 vCPUs (Intel Xeon).", "Together these used 29 vCPU-minutes."]}}